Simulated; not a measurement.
{"formula": "Ge3Si13", "space_group": "P1", "property": "Raman spectrum", "method": {"name": "harmonic modes at Γ, from force constants, Born charges and Raman tensors by perturbation theory in r²SCAN, with Placzek's formula for a powder's areas at 532 nm and 300 K, off resonance", "program": "The DFT code, with our own scripts for the modes, their symmetries and their areas", "known_error": "In our tests on 40 insulators, half of 110 measured Raman lines were met within 1.4%, and nine in ten within 7%; the line of largest area was the one that is measured strongest in 8 of 10 crystals (whose spectra we took from memory), and no efficiency was set against a measured one."}, "notes": ["Strongest means of largest area. Widths aren't calculated, and a narrow line may stand taller.", "Only a few kinds of bond are examined in naming a mode's motion, so it may also stretch others.", "Polar modes are given at their transverse frequencies, with only the Raman area that is scattered within about 15 cm⁻¹ of those. Their longitudinal and oblique waves scatter at other frequencies, and are left out of the lines, the total and the shares.", "Stability away from Γ wasn't calculated."], "caution": "Some of these results are doubtful; see the notes after them.", "values": {"lines_allowed_by_symmetry": 93, "strongest_line_cm-1": 504, "strongest_line_percent_of_area": 17, "strongest_line_efficiency_1e-9_per_cm_per_sr": 1400, "total_efficiency_1e-9_per_cm_per_sr": 8300, "lines": [{"frequency_cm-1": 94, "symmetry": "A", "area_percent_of_strongest": "<1", "kinetic_energy_and_motion": "Ge 56%, Si 44%"}, {"frequency_cm-1": 98, "symmetry": "A", "area_percent_of_strongest": "<1", "kinetic_energy_and_motion": "Ge 55%, Si 45%"}, {"frequency_cm-1": 104, "symmetry": "A", "area_percent_of_strongest": "<1", "kinetic_energy_and_motion": "Ge 67%, Si 33%"}, {"frequency_cm-1": 107, "symmetry": "A", "area_percent_of_strongest": 1, "kinetic_energy_and_motion": "Ge 59%, Si 41%"}, {"frequency_cm-1": 108, "symmetry": "A", "area_percent_of_strongest": "<1", "kinetic_energy_and_motion": "Ge 60%, Si 40%"}, {"frequency_cm-1": 116, "symmetry": "A", "area_percent_of_strongest": "<1", "kinetic_energy_and_motion": "Ge 64%, Si 36%"}, {"frequency_cm-1": 119, "symmetry": "A", "area_percent_of_strongest": "<1", "kinetic_energy_and_motion": "Ge 65%, Si 35%"}, {"frequency_cm-1": 123, "symmetry": "A", "area_percent_of_strongest": "<1", "kinetic_energy_and_motion": "Ge 61%, Si 39%"}, {"frequency_cm-1": 127, "symmetry": "A", "area_percent_of_strongest": "<1", "kinetic_energy_and_motion": "Ge 53%, Si 47%"}, {"frequency_cm-1": 128, "symmetry": "A", "area_percent_of_strongest": 1, "kinetic_energy_and_motion": "Ge 56%, Si 44%"}, {"frequency_cm-1": 133, "symmetry": "A", "area_percent_of_strongest": "<1", "kinetic_energy_and_motion": "Ge 51%, Si 49%"}, {"frequency_cm-1": 136, "symmetry": "A", "area_percent_of_strongest": "<1", "kinetic_energy_and_motion": "Ge 52%, Si 48%"}, {"frequency_cm-1": 140, "symmetry": "A", "area_percent_of_strongest": "<1", "kinetic_energy_and_motion": "Si 66%, Ge 34%"}, {"frequency_cm-1": 141, "symmetry": "A", "area_percent_of_strongest": "<1", "kinetic_energy_and_motion": "Si 53%, Ge 47%"}, {"frequency_cm-1": 142, "symmetry": "A", "area_percent_of_strongest": "<1", "kinetic_energy_and_motion": "Si 63%, Ge 37%"}, {"frequency_cm-1": 150, "symmetry": "A", "area_percent_of_strongest": 2, "kinetic_energy_and_motion": "Si 63%, Ge 37%"}, {"frequency_cm-1": 159, "symmetry": "A", "area_percent_of_strongest": "<1", "kinetic_energy_and_motion": "Si 86%"}, {"frequency_cm-1": 161, "symmetry": "A", "area_percent_of_strongest": "<1", "kinetic_energy_and_motion": "Si 95%"}, {"frequency_cm-1": 165, "symmetry": "A", "area_percent_of_strongest": 2, "kinetic_energy_and_motion": "Si 84%, Ge 16%"}, {"frequency_cm-1": 166, "symmetry": "A", "area_percent_of_strongest": "<1", "kinetic_energy_and_motion": "Si 85%"}, {"frequency_cm-1": 170, "symmetry": "A", "area_percent_of_strongest": "<1", "kinetic_energy_and_motion": "Si 77%, Ge 23%"}, {"frequency_cm-1": 176, "symmetry": "A", "area_percent_of_strongest": "<1", "kinetic_energy_and_motion": "Si 82%, Ge 18%"}, {"frequency_cm-1": 178, "symmetry": "A", "area_percent_of_strongest": "<1", "kinetic_energy_and_motion": "Si 81%, Ge 19%"}, {"frequency_cm-1": 182, "symmetry": "A", "area_percent_of_strongest": "<1", "kinetic_energy_and_motion": "Si 88%"}, {"frequency_cm-1": 185, "symmetry": "A", "area_percent_of_strongest": "<1", "kinetic_energy_and_motion": "Si 90%"}, {"frequency_cm-1": 188, "symmetry": "A", "area_percent_of_strongest": 4, "kinetic_energy_and_motion": "Si 77%, Ge 23%"}, {"frequency_cm-1": 190, "symmetry": "A", "area_percent_of_strongest": "<1", "kinetic_energy_and_motion": "Si 87%"}, {"frequency_cm-1": 199, "symmetry": "A", "area_percent_of_strongest": "<1", "kinetic_energy_and_motion": "Si 97%"}, {"frequency_cm-1": 203, "symmetry": "A", "area_percent_of_strongest": "<1", "kinetic_energy_and_motion": "Si 91%"}, {"frequency_cm-1": 206, "symmetry": "A", "area_percent_of_strongest": 4, "kinetic_energy_and_motion": "Si 87%"}, {"frequency_cm-1": 211, "symmetry": "A", "area_percent_of_strongest": "<1", "kinetic_energy_and_motion": "Si 91%"}, {"frequency_cm-1": 221, "symmetry": "A", "area_percent_of_strongest": 3, "kinetic_energy_and_motion": "Si 95%"}, {"frequency_cm-1": 237, "symmetry": "A", "area_percent_of_strongest": 11, "kinetic_energy_and_motion": "Ge 60%, Si 40%"}, {"frequency_cm-1": 247, "symmetry": "A", "area_percent_of_strongest": 2, "kinetic_energy_and_motion": "Si 74%, Ge 26%"}, {"frequency_cm-1": 255, "symmetry": "A", "area_percent_of_strongest": 7, "kinetic_energy_and_motion": "Ge 50%, Si 50%"}, {"frequency_cm-1": 267, "symmetry": "A", "area_percent_of_strongest": 3, "kinetic_energy_and_motion": "Si 62%, Ge 38%"}, {"frequency_cm-1": 268, "symmetry": "A", "area_percent_of_strongest": 4, "kinetic_energy_and_motion": "Si 81%, Ge 19%"}, {"frequency_cm-1": 274, "symmetry": "A", "area_percent_of_strongest": 2, "kinetic_energy_and_motion": "Si 70%, Ge 30%"}, {"frequency_cm-1": 275, "symmetry": "A", "area_percent_of_strongest": 9, "kinetic_energy_and_motion": "Si 51%, Ge 49%"}, {"frequency_cm-1": 286, "symmetry": "A", "area_percent_of_strongest": "<1", "kinetic_energy_and_motion": "Si 78%, Ge 22%"}, {"frequency_cm-1": 299, "symmetry": "A", "area_percent_of_strongest": 5, "kinetic_energy_and_motion": "Si 85%"}, {"frequency_cm-1": 302, "symmetry": "A", "area_percent_of_strongest": 3, "kinetic_energy_and_motion": "Si 80%, Ge 20%"}, {"frequency_cm-1": 318, "symmetry": "A", "area_percent_of_strongest": 7, "kinetic_energy_and_motion": "Si 86%"}, {"frequency_cm-1": 320, "symmetry": "A", "area_percent_of_strongest": "<1", "kinetic_energy_and_motion": "Si 89%"}, {"frequency_cm-1": 322, "symmetry": "A", "area_percent_of_strongest": 3, "kinetic_energy_and_motion": "Si 87%"}, {"frequency_cm-1": 329, "symmetry": "A", "area_percent_of_strongest": 2, "kinetic_energy_and_motion": "Si 81%, Ge 19%; stretches Ge–Si"}, {"frequency_cm-1": 340, "symmetry": "A", "area_percent_of_strongest": 2, "kinetic_energy_and_motion": "Si 82%, Ge 18%; stretches Ge–Si"}, {"frequency_cm-1": 344, "symmetry": "A", "area_percent_of_strongest": 5, "kinetic_energy_and_motion": "Si 77%, Ge 23%; stretches Ge–Si"}, {"frequency_cm-1": 351, "symmetry": "A", "area_percent_of_strongest": 2, "kinetic_energy_and_motion": "Si 85%; stretches Ge–Si"}, {"frequency_cm-1": 361, "symmetry": "A", "area_percent_of_strongest": 9, "kinetic_energy_and_motion": "Si 91%; stretches Ge–Si and Si–Si"}, {"frequency_cm-1": 364, "symmetry": "A", "area_percent_of_strongest": 7, "kinetic_energy_and_motion": "Si 92%"}, {"frequency_cm-1": 371, "symmetry": "A", "area_percent_of_strongest": "<1", "kinetic_energy_and_motion": "Si 90%; stretches Ge–Si"}, {"frequency_cm-1": 382, "symmetry": "A", "area_percent_of_strongest": "<1", "kinetic_energy_and_motion": "Si 94%"}, {"frequency_cm-1": 384, "symmetry": "A", "area_percent_of_strongest": 11, "kinetic_energy_and_motion": "Si 85%; stretches Ge–Si"}, {"frequency_cm-1": 387, "symmetry": "A", "area_percent_of_strongest": 10, "kinetic_energy_and_motion": "Si 89%; stretches Ge–Si"}, {"frequency_cm-1": 392, "symmetry": "A", "area_percent_of_strongest": 7, "kinetic_energy_and_motion": "Si 84%, Ge 16%; stretches Ge–Si"}, {"frequency_cm-1": 393, "symmetry": "A", "area_percent_of_strongest": 3, "kinetic_energy_and_motion": "Si 93%"}, {"frequency_cm-1": 396, "symmetry": "A", "area_percent_of_strongest": 15, "kinetic_energy_and_motion": "Si 83%, Ge 17%; stretches Ge–Si"}, {"frequency_cm-1": 398, "symmetry": "A", "area_percent_of_strongest": 4, "kinetic_energy_and_motion": "Si 84%, Ge 16%; stretches Ge–Si"}, {"frequency_cm-1": 401, "symmetry": "A", "area_percent_of_strongest": 7, "kinetic_energy_and_motion": "Si 93%; stretches Ge–Si and Si–Si"}, {"frequency_cm-1": 413, "symmetry": "A", "area_percent_of_strongest": 9, "kinetic_energy_and_motion": "Si 92%; stretches Ge–Si and Si–Si"}, {"frequency_cm-1": 414, "symmetry": "A", "area_percent_of_strongest": 33, "kinetic_energy_and_motion": "Si 92%; stretches Ge–Si and Si–Si"}, {"frequency_cm-1": 414, "symmetry": "A", "area_percent_of_strongest": 18, "kinetic_energy_and_motion": "Si 94%; stretches Si–Si and Ge–Si"}, {"frequency_cm-1": 422, "symmetry": "A", "area_percent_of_strongest": 2, "kinetic_energy_and_motion": "Si 92%; stretches Ge–Si and Si–Si"}, {"frequency_cm-1": 429, "symmetry": "A", "area_percent_of_strongest": 5, "kinetic_energy_and_motion": "Si 92%; stretches Ge–Si and Si–Si"}, {"frequency_cm-1": 434, "symmetry": "A", "area_percent_of_strongest": 10, "kinetic_energy_and_motion": "Si 96%; stretches Si–Si"}, {"frequency_cm-1": 438, "symmetry": "A", "area_percent_of_strongest": 4, "kinetic_energy_and_motion": "Si 96%; stretches Si–Si"}, {"frequency_cm-1": 442, "symmetry": "A", "area_percent_of_strongest": 5, "kinetic_energy_and_motion": "Si 96%; stretches Si–Si"}, {"frequency_cm-1": 443, "symmetry": "A", "area_percent_of_strongest": 6, "kinetic_energy_and_motion": "Si 98%; stretches Si–Si"}, {"frequency_cm-1": 446, "symmetry": "A", "area_percent_of_strongest": 1, "kinetic_energy_and_motion": "Si 98%; stretches Si–Si"}, {"frequency_cm-1": 456, "symmetry": "A", "area_percent_of_strongest": 2, "kinetic_energy_and_motion": "Si 98%; stretches Si–Si"}, {"frequency_cm-1": 461, "symmetry": "A", "area_percent_of_strongest": 4, "kinetic_energy_and_motion": "Si 98%; stretches Si–Si"}, {"frequency_cm-1": 464, "symmetry": "A", "area_percent_of_strongest": 1, "kinetic_energy_and_motion": "Si 100%; stretches Si–Si"}, {"frequency_cm-1": 466, "symmetry": "A", "area_percent_of_strongest": 8, "kinetic_energy_and_motion": "Si 99%; stretches Si–Si"}, {"frequency_cm-1": 468, "symmetry": "A", "area_percent_of_strongest": 1, "kinetic_energy_and_motion": "Si 99%; stretches Si–Si"}, {"frequency_cm-1": 469, "symmetry": "A", "area_percent_of_strongest": 5, "kinetic_energy_and_motion": "Si 99%; stretches Si–Si"}, {"frequency_cm-1": 471, "symmetry": "A", "area_percent_of_strongest": 2, "kinetic_energy_and_motion": "Si 100%; stretches Si–Si"}, {"frequency_cm-1": 472, "symmetry": "A", "area_percent_of_strongest": 1, "kinetic_energy_and_motion": "Si 100%; stretches Si–Si"}, {"frequency_cm-1": 473, "symmetry": "A", "area_percent_of_strongest": "<1", "kinetic_energy_and_motion": "Si 100%; stretches Si–Si"}, {"frequency_cm-1": 474, "symmetry": "A", "area_percent_of_strongest": 2, "kinetic_energy_and_motion": "Si 100%; stretches Si–Si"}, {"frequency_cm-1": 475, "symmetry": "A", "area_percent_of_strongest": "<1", "kinetic_energy_and_motion": "Si 100%; stretches Si–Si"}, {"frequency_cm-1": 476, "symmetry": "A", "area_percent_of_strongest": 1, "kinetic_energy_and_motion": "Si 100%; stretches Si–Si"}, {"frequency_cm-1": 477, "symmetry": "A", "area_percent_of_strongest": 2, "kinetic_energy_and_motion": "Si 100%; stretches Si–Si"}, {"frequency_cm-1": 477, "symmetry": "A", "area_percent_of_strongest": 2, "kinetic_energy_and_motion": "Si 99%; stretches Si–Si"}, {"frequency_cm-1": 479, "symmetry": "A", "area_percent_of_strongest": 6, "kinetic_energy_and_motion": "Si 100%; stretches Si–Si"}, {"frequency_cm-1": 481, "symmetry": "A", "area_percent_of_strongest": 5, "kinetic_energy_and_motion": "Si 100%; stretches Si–Si"}, {"frequency_cm-1": 483, "symmetry": "A", "area_percent_of_strongest": 1, "kinetic_energy_and_motion": "Si 100%; stretches Si–Si"}, {"frequency_cm-1": 485, "symmetry": "A", "area_percent_of_strongest": "<1", "kinetic_energy_and_motion": "Si 100%; stretches Si–Si"}, {"frequency_cm-1": 489, "symmetry": "A", "area_percent_of_strongest": 3, "kinetic_energy_and_motion": "Si 100%; stretches Si–Si"}, {"frequency_cm-1": 490, "symmetry": "A", "area_percent_of_strongest": 3, "kinetic_energy_and_motion": "Si 100%; stretches Si–Si"}, {"frequency_cm-1": 504, "symmetry": "A", "area_percent_of_strongest": 100, "kinetic_energy_and_motion": "Si 99%; stretches Si–Si"}, {"frequency_cm-1": 506, "symmetry": "A", "area_percent_of_strongest": 97, "kinetic_energy_and_motion": "Si 99%; stretches Si–Si"}, {"frequency_cm-1": 507, "symmetry": "A", "area_percent_of_strongest": 96, "kinetic_energy_and_motion": "Si 99%; stretches Si–Si"}], "optical_modes_by_where_symmetry_allows_them": {"Raman and infrared": "93A"}, "mean_electronic_permittivity": 12.21}, "structure": {"cell": {"a": 6.714, "b": 8.667, "c": 12.257, "alpha": 106.43, "beta": 90, "gamma": 104.97}, "sites": [["Ge", "1a", 0, 0, 0], ["Ge", "1a", 0.0032, 0.497, 0.2536], ["Ge", "1a", 0.1283, 0.8701, 0.1274], ["Ge", "1a", 0.1905, 0.0639, 0.3193], ["Ge", "1a", 0.3793, 0.6246, 0.8759], ["Ge", "1a", 0.8143, 0.4341, 0.9385], ["Si", "1a", 0.0653, 0.1853, 0.6891], ["Si", "1a", 0.0655, 0.6875, 0.4431], ["Si", "1a", 0.13, 0.3708, 0.8758], ["Si", "1a", 0.1901, 0.5599, 0.5647], ["Si", "1a", 0.2516, 0.7503, 0.7496], ["Si", "1a", 0.2558, 0.2512, 0.0017], ["Si", "1a", 0.3173, 0.9346, 0.4436], ["Si", "1a", 0.3197, 0.4359, 0.189], ["Si", "1a", 0.3789, 0.1247, 0.6286], ["Si", "1a", 0.4431, 0.3147, 0.3156], ["Si", "1a", 0.4449, 0.8107, 0.0662], ["Si", "1a", 0.5025, 0.9987, 0.7522], ["Si", "1a", 0.5033, 0.4998, 0.5024], ["Si", "1a", 0.5612, 0.1819, 0.9396], ["Si", "1a", 0.566, 0.6866, 0.1912], ["Si", "1a", 0.6273, 0.3732, 0.626], ["Si", "1a", 0.6268, 0.8721, 0.3786], ["Si", "1a", 0.6854, 0.0616, 0.0664], ["Si", "1a", 0.6932, 0.5614, 0.8108], ["Si", "1a", 0.7492, 0.2452, 0.2538], ["Si", "1a", 0.7527, 0.7488, 0.5031], ["Si", "1a", 0.8139, 0.937, 0.6888], ["Si", "1a", 0.8719, 0.123, 0.3798], ["Si", "1a", 0.8734, 0.6217, 0.1282], ["Si", "1a", 0.9395, 0.8102, 0.8105], ["Si", "1a", 0.9394, 0.3113, 0.5655]], "relaxed_in": "r²SCAN", "starting_structure": "a calculated one from the Open Quantum Materials Database"}, "ground_state": {"method": "r²SCAN", "program": "dft", "energy_above_hull_meV_per_atom": 5, "magnetic_order": "none"}, "notes_on_the_results": {"notes": ["The line at 506 cm⁻¹ is 97% as strong as the strongest, so a small error could make them change places.", "In the vibration at 504 cm⁻¹, with the largest move of an atom taken as 0.1 Å, the first-order changes of length include −0.14 to +0.17 Å for Si–Si (2.35 to 2.37 Å long, and changing most at 2.37) and −0.02 to +0.04 Å for Ge–Si (2.38 to 2.40 Å long, and changing most at 2.39).", "With a least direct gap of only 0.87 eV in r²SCAN, the Raman strengths are rough, and in our test a gap of 1.2 eV gave ZnO the wrong strongest line. They grow fast as a gap narrows, so any error in the gap shows in them, and a laser of 2.33 eV that is near the real gap, or above it, gives other strengths, by resonance.", "The remaining notes are on the crystal's structure and ground state.", "At its size, the gap in r²SCAN is typically 20 to 40% too narrow, by our tests, and can be under half the real one."]}, "run_times": {"this_property": ["r²SCAN DFPT Γ-point phonons, permittivity and Born charges with their ground state (32 atoms, 40 k-points, 140-point k-mesh for the density and further k-points of its own for the field's response): 8.8 min on 16 vCPUs (AMD EPYC).", "r²SCAN DFPT Raman tensors and χ⁽²⁾ with their ground state (32 atoms, 24 k-points, 168-point k-mesh for the density and further k-points of its own for the field's response): 62 min on 16 vCPUs (AMD EPYC).", "Together these used 19 vCPU-hours."]}}